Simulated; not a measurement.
{"formula": "Ca3As4", "space_group": "Fdd2", "property": "electric field gradients and quadrupole couplings", "method": {"name": "r²SCAN+rVV10", "program": "dft", "known_error": "In our tests on 74 crystals, 83 quadrupole couplings of various elements lay typically 10% from the measured ones, and within 25% four times in five, though small ones can be far off."}, "notes": ["The gradients are for atoms at rest. Vzz is the tensor's principal value of largest size. A coupling is the size of eQVzz/h, for the isotope's tabulated quadrupole moment Q (Stone, IAEA, INDC(NDS)-0833, 2021). A site's number counts its element's sites in the structure's order."], "caution": "The crystal's structure or ground state is in some doubt; see the notes after the results.", "structure": {"cell": {"a": 14.242, "b": 16.889, "c": 5.686}, "sites": [["Ca", "8a", 0, 0, 0], ["Ca", "16b", 0.0045, 0.1669, 0.4563], ["As", "16b", 0.0831, 0.3312, 0.4636], ["As", "16b", 0.0889, 0.4949, 0.0034]], "relaxed_in": "r²SCAN+rVV10", "starting_structure": "a calculated one, made by putting other elements into a structure from the Materials Project or the Crystallography Open Database and relaxing it with the learned potential PET-OMat"}, "values": {"sites": {"Ca1": {"Vzz_1e21_V_per_m2": -1.12, "asymmetry": 0.43, "isotope": "43Ca", "quadrupole_coupling_size_MHz": 1.1, "highest_NQR_line_MHz": 0.232}, "Ca2": {"Vzz_1e21_V_per_m2": -1.0, "asymmetry": 0.28, "isotope": "43Ca", "quadrupole_coupling_size_MHz": 0.991, "highest_NQR_line_MHz": 0.211}, "As1": {"Vzz_1e21_V_per_m2": 28.4, "asymmetry": 0.1, "Vzz_axis": "towards a neighbouring As", "isotope": "75As", "quadrupole_coupling_size_MHz": 214, "highest_NQR_line_MHz": 107}, "As2": {"Vzz_1e21_V_per_m2": -27.1, "asymmetry": 0.45, "Vzz_axis": "at 90° to its shortest bond (to As)", "isotope": "75As", "quadrupole_coupling_size_MHz": 204, "highest_NQR_line_MHz": 105}}}, "ground_state": {"method": "r²SCAN+rVV10", "program": "dft", "energy_above_hull_meV_per_atom": 3, "magnetic_order": "none"}, "notes_on_the_results": {"notes": ["By Löwdin's projections, As1's p orbital along the axis of Vzz holds 0.99 electrons, and the two across it 1.48 each on average; As2's p orbital along the axis of Vzz holds 1.52 electrons, and the two across it 1.05 each on average. These counts move charge from anions to cations, so they compare only between sites with like neighbours, and to about 0.03 electron. In our tests such counts followed large changes of a gradient, but not always those of about 10%.", "The remaining notes are on the crystal's structure and ground state.", "At its size, the gap in r²SCAN+rVV10 is typically 20 to 40% too narrow, by our tests, and can be under half the real one."]}, "run_times": {"this_property": ["r²SCAN+rVV10 single point with electric field gradients (14 atoms, 160 k-points): 16 s on 16 vCPUs (AMD EPYC).", "r²SCAN+rVV10 single point (14 atoms, 160 k-points): 26 s on 16 vCPUs (AMD EPYC).", "Together these used 11 vCPU-minutes."]}}